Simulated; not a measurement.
{"formula": "Ca3Zn3Al2", "space_group": "Pnma", "property": "orbital make-up of the electronic states", "method": {"name": "r²SCAN, with Löwdin's projections of the states", "program": "our DFT code", "known_error": "In our tests on 61 crystals, our DFT code and VASP agreed within 0.05 eV on a centre and 1 point on a share nine times in ten, but another choice of orbitals often changes a share by 10 to 60% of itself, and typically moves a centre by 0.1 eV, or by 0.3 for an early metal's d and 0.7 for a metal's p."}, "notes": ["Our DFT code projects the states on free atoms' orbitals, made orthogonal by Löwdin's method, and our own script averages over energy, so counts and shares are approximate.", "A shell's centre is the mean energy of the middle 80% of its filled states, over all its element's atoms, and its marks are the means around their 10% and 90% points. Its count includes its share of the bonds, so a formally empty shell has one too.", "In our tests against measurement (in arXiv:1505.05245 and arXiv:2007.11150), r²SCAN put the d states of Zn and Cd 1.6 to 3.2 eV too high.", "Energies are from the Fermi level, and states are counted down to −17 eV. A shell may have gaps between its marks, so its centre is a mean and needn't be a level. Weight in a distant band can pull a mark far out, and the centre too.", "Densities of states are of both spins, and are converged to about 5%, except beside narrow peaks and in dips. Those at the Fermi level are averaged over about 0.1 eV, so beside a steep edge they take in its tail.", "The rest of the states lies in shells that aren't named, such as most elements' outer s, or in no orbital, as between the atoms. Most metals' empty p shells aren't projected on, so their neighbours' counts and shares take in part of that weight.", "The empty d shell of Ca is projected on for the shares, and not for the counts.", "The d shell of Ca is wide enough to take in part of the neighbours' states, so its weight at the Fermi level can be too high."], "structure": {"cell": {"a": 8.352, "b": 14.92, "c": 5.978}, "sites": [["Ca", "4c", 0.1979, 0.25, 0.1133], ["Ca", "8d", 0.0514, 0.1078, 0.623], ["Zn", "4c", 0.3528, 0.25, 0.603], ["Zn", "8d", 0.1953, 0.0391, 0.1297], ["Al", "8d", 0.0932, 0.5955, 0.8906]], "relaxed_in": "r²SCAN", "starting_structure": "a calculated one from the Alexandria database"}, "values": {"filled_shells": {"Zn 3d": {"electrons_per_atom": 10.0, "centre_eV": -7.39, "lower_mark_eV": -7.6, "upper_mark_eV": -7.2}, "Al 3p": {"electrons_per_atom": 3.5, "centre_eV": -2.2, "lower_mark_eV": -5.5, "upper_mark_eV": -0.4}}, "states_at_the_fermi_level_per_eV_per_atom": 0.57, "mean_states_per_eV_per_atom_in_ranges_from_the_fermi_level": {"−1.5 to 0 eV": 0.51, "−0.3 to 0 eV": 0.56, "0 to 0.3 eV": 0.55, "0 to 1.5 eV": 0.51}, "shares_at_the_fermi_level_percent": {"Ca 3d": 40, "Al 3p": 29, "Zn 3d": 1, "the rest": 31}, "states_at_the_fermi_level_per_eV_per_atom_of_its_element": {"Ca 3d": 0.6, "Zn 3d": 0.011, "Al 3p": 0.65}}, "ground_state": {"method": "r²SCAN", "program": "our DFT code", "energy_above_hull_meV_per_atom": 46, "magnetic_order": "none"}, "notes_on_the_results": {"notes": ["Within 1.5 eV of the Fermi level the density of states, per eV and atom and averaged over about 0.1 eV, is highest (0.62) at +1.20 eV. Within 1.5 eV of the Fermi level it is lowest (0.29) at the lower end of that range."]}, "run_times": {"this_property": ["Our DFT code, r²SCAN single point with density of states, 2 runs (32 atoms, 90 k-points, 440-point k-mesh for the density of states): 2.9 to 3.4 min each on 16 vCPUs (Intel Xeon).", "Of these, the runs added for the analysis of the shells (methods run: r²SCAN) used 55 vCPU-minutes.", "Of these, the runs added for the analysis of the Fermi level (methods run: r²SCAN) used 46 vCPU-minutes.", "A calculation may also rest on runs that weren't added for it."]}}